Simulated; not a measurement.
{"formula": "Cu2MnGeS4", "space_group": "I-42m", "property": "refractive index and optical absorption", "method": {"name": "r²SCAN by independent particles, moved to HSE06's gap, without excitons, local fields, phonons or spin–orbit coupling", "program": "dft", "known_error": "We have no test on magnets, and in our tests on 54 other crystals with direct gaps over 1.2 eV, it missed the refractive index measured below the gap by 3% on average."}, "notes": ["In a magnet one shift for all transitions is crude, and those within an ion's own shell, which colour many such crystals, are missing.", "The onsets share the error of HSE06's gap. In our tests on 44 magnetic insulators of 3d metals, HSE06 missed the measured gap, mostly an edge of absorption, by 0.7 eV on average, and was usually too wide.", "The remaining notes are on the crystal's structure and ground state.", "r²SCAN can choose the wrong magnetic order, or give one to a crystal that really has none."], "caution": "Some of these results are doubtful; see the notes after them.", "values": {"refractive_index_at_long_wavelengths": 2.67, "electronic_permittivity": 7.12, "refractive_index_at_589_nm": 3.05, "refractive_index_at_589_nm_by_polarisation": {"across c": 3.0, "along c": 3.13}, "birefringence_at_long_wavelengths": 0.08, "birefringence_at_589_nm": 0.133, "abbe_number": null, "onset_of_direct_absorption_at_1_per_μm_eV": 1.95, "onset_above_band_gap_eV": 0.03, "onset_of_direct_absorption_at_10_per_μm_eV": 2.76, "direct_absorption_at_589_nm_per_μm": 4.1, "efficiency_of_an_ideal_solar_cell_0.5_μm_thick_by_direct_absorption_percent": 23.4}, "structure": {"cell": {"a": 5.39, "c": 10.455}, "sites": [["Cu", "4d", 0, 0.5, 0.25], ["Mn", "2a", 0, 0, 0], ["Ge", "2b", 0, 0, 0.5], ["S", "8i", 0.2364, 0.2364, 0.3712]], "relaxed_in": "r²SCAN", "starting_structure": "a calculated one from the Alexandria database"}, "ground_state": {"method": "r²SCAN", "program": "dft", "energy_above_hull_meV_per_atom": 0, "magnetic_order": "antiferromagnetic"}, "notes_on_the_results": {"notes": ["Every transition is moved up by 0.93 eV, which makes the least direct gap 1.92 eV, as in HSE06. That is also its band gap.", "The transition across r²SCAN's least direct gap is allowed: its Kane energy 2|p|²/m is 1.11 eV, as a mean over polarisations (1.6 across c and 0.13 along c). That is summed over the 2 transitions within about 0.03 eV of the lowest.", "The polarisations' onsets lie close together: their spread, from where one reaches 1 per μm to where all do, is 0.05 eV.", "Up to 9 eV, the mean ε₂, smoothed by 0.1 eV, has peaks of 7.8 at 3.9 eV, 6.9 at 5.5 eV, 7.6 at 6.8 eV and 7.7 at 8.7 eV.", "Light of 589 nm lies above the direct gap, so the index there is the real part of a complex one, which we haven't tested and which can change fast with the wavelength. The mean index rises by 0.0686 from 656 to 486 nm, for an Abbe number of 29.8, which doesn't count, since the crystal absorbs at or near those wavelengths.", "Sunlight (AM1.5G) offers 16.5 mA/cm² above the band gap of 1.92 eV, of which a film 500 nm thick on a mirror, with no reflection at its front, absorbs 15.7. With only the radiative loss of a perfect absorber with that gap, a film's efficiency would be 23.4%.", "The order of its spins splits polarisations that the given structure makes alike, so the spread of the onsets is unsure, and the birefringence may owe something to that order.", "The remaining notes are on the crystal's structure and ground state.", "Without a U, the gap in r²SCAN of a compound with moments on an open d shell can be several times too narrow."]}, "run_times": {"this_property": ["HSE06 single point with band energies (16 atoms, 30 k-points, bands at 5 k-points, spin-polarised): 58 s on 16 vCPUs (AMD EPYC).", "r²SCAN single point with independent-particle optics (16 atoms, 128 k-points, 64-point k-mesh for the optics, 161 bands, k·p interpolation between the k-points, spin-polarised): 88 s on 16 vCPUs (AMD EPYC).", "r²SCAN single point with independent-particle optics (16 atoms, 128 k-points, 1 k-point for the optics, 33 empty bands, spin-polarised): 79 s on 16 vCPUs (AMD EPYC).", "Together these used 60 vCPU-minutes."]}}